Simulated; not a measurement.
{"formula": "AuSn4Te2Se", "space_group": "P2/m", "property": "optical response and colour of a metal", "method": {"name": "r²SCAN+rVV10", "program": "dft", "known_error": "In our tests on 21 metals, its reflectance near 633 nm missed the measured one by 4 percentage points in the median, but by 19 to 28 in copper, TiN and AuAl₂, and in an earlier test by 38 in VN."}, "notes": ["The spectrum is that of independent particles, without local fields or spin–orbit coupling. The free electrons' damping isn't calculated, but taken as 0.1 eV. The transitions between bands are smeared by 0.1 eV, and their lifetimes, which would smooth peaks and dips, are left out.", "A reflectance is a flat surface's at normal incidence, and the colour is that of its mirror reflection in daylight. They and ε are means over polarisations. The film is free-standing and has that mean ε, and the sunlight is AM1.5G. The sphere is far smaller than the wavelength, and a value for a range is a mean over photon energy.", "The lowest plasmon is taken as the first energy at which ε₁ rises through zero with an ε₂ under 2, or under 5 if that zero is sharp. The strongest peak of energy loss can lie far higher. Over 8 eV ε₁ often grazes zero, so the plasmon can be many eV wide, and another zero could have counted. Its energy hasn't been tested against measurement."], "structure": {"cell": {"a": 7.374, "b": 4.189, "c": 7.46, "beta": 108.6}, "sites": [["Au", "1a", 0, 0, 0], ["Sn", "2m", 0.2225, 0, 0.7539], ["Sn", "2n", 0.2184, 0.5, 0.2318], ["Te", "1e", 0.5, 0.5, 0], ["Te", "1g", 0.5, 0, 0.5], ["Se", "1f", 0, 0.5, 0.5]], "relaxed_in": "r²SCAN+rVV10", "starting_structure": "a calculated one from the Alexandria database"}, "values": {"unscreened_plasma_energy_of_free_electrons_eV": 5.18, "least_unscreened_plasma_energy_over_polarisations_eV": 4.93, "polarisation_of_plasmon_and_onset": "in the direction in which the crystal conducts best", "lowest_plasmon_eV": 14.9, "interband_onset_eV": null, "reflectance_percent": {"450 nm": 69, "550 nm": 69, "633 nm": 67, "650 nm": 67}, "permittivity_at_633_nm": {"ε1": -10, "ε2": 30}, "interband_ε2": {"0.5 eV": 67, "0.75 eV": 47, "1 eV": 47, "1.25 eV": 43, "1.5 eV": 37, "2 eV": 30, "3 eV": 13, "5 eV": 3.9}, "plasmonic_quality_−ε1/ε2_at_633_nm": 0.34, "colour_CIELAB": {"L*": 86, "a*": -1, "b*": 0, "C*": 1}, "sunlight_absorbed_by_an_opaque_piece_percent": 30, "daylight_through_a_10_nm_film_percent": 15, "width_of_hyperbolic_range_eV": 0.0, "absorption_of_a_small_sphere_in_water_um2_per_um3": {"400 to 700 nm": 11, "700 to 1350 nm": 3.5}, "mean_interband_ε2_from_800_to_2500_nm": 46}, "ground_state": {"method": "r²SCAN+rVV10", "program": "dft", "energy_above_hull_meV_per_atom": 52, "magnetic_order": "none"}, "notes_on_the_results": {"notes": ["The free electrons' plasma energy is 5.18 eV (5.5 along a, 5.1 perpendicular to the ab plane and 4.9 along b). The plasmon is given for light polarised in the direction in which the crystal conducts best. With the transitions between bands, the lowest plasmon lies at 14.90 eV, where that polarisation's ε₁ rises through zero and ε₂, with the free electrons' part, is 0.52.", "For light polarised in the direction in which the crystal conducts best, the ε₂ of the transitions between bands is already over 1 at 0.3 eV, the lowest energy that is looked at, so no onset is given. A clear window, in which it stays under 1 just above the plasmon, is looked for only where the plasmon lies under 5 eV.", "At 633 nm, depending on the polarisation, the reflectance runs from 63 to 69%, a contrast of 6 points.", "The absorption of a small sphere of it in water has no strong, clear peak between 0.5 and 5 eV, but rises to 139 μm² per μm³ by 5 eV. The sphere's plasmon needs ε₁ near −3.5 and a small ε₂.", "From 0.88 eV to 1.09 eV, ε₁ is negative for one polarisation and positive for another. But to count as hyperbolic it has to be larger in size than ε₂ in both, and no such range is 0.05 eV wide. Within that stretch it comes nearest at 1.00 eV, where ε is −27 + 37i at 29° from a and 3.2 + 56i along b."]}, "run_times": {"this_property": ["r²SCAN+rVV10 single point with independent-particle optics (8 atoms, 294 k-points, 147-point k-mesh for the optics, 124 bands, k·p interpolation between the k-points): 33 s on 16 vCPUs (AMD EPYC)."]}}